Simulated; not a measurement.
{"formula": "TlMnInI4", "space_group": "P2_1/m", "property": "band gap", "method": {"name": "HSE06, without phonons or spin–orbit coupling, but for the values that name the coupling", "program": "dft", "known_error": "In our tests on 44 magnetic insulators of 3d metals, HSE06 missed the measured gap, mostly an edge of absorption, by 0.7 eV on average, and was usually too wide."}, "notes": ["Excitations within a partly filled d shell can absorb light far below this gap.", "That is with the moments along c, and is only an estimate, since a magnet's band edges may be other states in the two methods.", "Coordinates of k are in the reciprocal axes of the conventional cell.", "The remaining notes are on the crystal's structure and ground state.", "r²SCAN+U+rVV10 can choose the wrong magnetic order, or give one to a crystal that really has none."], "values": {"band_gap_eV": 3.1, "gap_type": "direct", "valence_top_at": "zone-boundary point k = (0.5, 0, 0)", "conduction_bottom_at": "zone-boundary point k = (0.5, 0, 0)", "least_direct_gap_eV": 3.1, "band_gap_with_spin_orbit_eV": 2.82, "sizes_of_the_largest_moments_within_atomic_spheres_μB": {"Mn": 4.49}}, "structure": {"cell": {"a": 7.826, "b": 7.954, "c": 9.307, "beta": 107.4}, "sites": [["Tl", "2e", 0.2322, 0.25, 0.0575], ["Mn", "2e", 0.771, 0.25, 0.1959], ["In", "2e", 0.2359, 0.25, 0.5588], ["I", "2e", 0.5772, 0.25, 0.3913], ["I", "2e", 0.5848, 0.25, 0.9008], ["I", "4f", -0.0111, 0.0073, 0.7392]], "relaxed_in": "r²SCAN+U+rVV10 (U = 1.7 eV on Mn)", "starting_structure": "a calculated one from the Alexandria database"}, "ground_state": {"method": "r²SCAN+U+rVV10", "program": "dft", "energy_above_hull_meV_per_atom": 45, "band_gap_eV": 2.71, "band_gap_with_spin_orbit_eV": 2.43, "magnetic_order": "antiferromagnetic"}, "notes_on_the_results": {"notes": ["The gap with spin–orbit coupling is HSE06's, less the 0.28 eV that the coupling takes from the gap in r²SCAN+U+rVV10 on this structure."]}, "run_times": {"this_property": ["HSE06 single point with band energies (14 atoms, 18 k-points, bands at 9 k-points, spin-polarised): 75 s on 16 vCPUs (AMD EPYC).", "PBEsol+U single point (14 atoms, 6 k-points, spin-polarised): 24 s on 4 vCPUs (Intel Xeon).", "HSE06 single point (14 atoms, 18 k-points, spin-polarised): 83 s on 16 vCPUs (Intel Xeon).", "Together these used 44 vCPU-minutes."]}}